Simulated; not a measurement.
{"formula": "BaBiF5", "space_group": "C2/c", "property": "relaxed structure and formation energy", "method": {"name": "r²SCAN", "program": "dft", "known_error": "On oxides and halides in our tests, it missed measured formation enthalpies by 0.07 eV per atom and volumes by 1% on average. Its competing phases and elements may have used one too. Put on one zero, their energies agreed within 0.13 meV per atom in nine of ten, but about one magnetic run in fifty ended in another state."}, "notes": ["A learned potential took the relaxation's first steps, and DFT finished it. No distortion of lower symmetry was looked for, except any that an order of spins or orbitals brings, so the crystal may be unstable against one.", "The values with spin–orbit coupling rest on a further run, with no atom moved. All the others leave it out. In our tests on four compounds of Pb, formation energies lay 0.12 eV per atom below measured enthalpies on average without the coupling, and 0.03 below with it.", "The hull is built from a list of measured and predicted phases of these elements, in the same method. Most of those were relaxed by a learned potential and then loosely by DFT, which in a few left the potential's cell as it was.", "Without spin–orbit coupling, which lowers free atoms of Tl, Pb, Bi and Po, the cohesive energy is too high.", "A label such as F1 counts that element's sites, in the structure's order.", "The formation energy is relative to bcc Ba, rhombohedral Bi and F₂ molecules.", "Without spin–orbit coupling, the gap in r²SCAN of a compound of Pb, Bi or Po can be far wider than the real one, as it is in PbTe and Bi₂Te₃.", "With spin–orbit coupling a gap in r²SCAN is usually too narrow, so it needn't be nearer the real one than the gap without."], "structure": {"cell": {"a": 4.505, "b": 16.508, "c": 5.976, "beta": 92.45}, "sites": [["Ba", "4e", 0, 0.1748, 0.25], ["Bi", "4e", 0, 0.4244, 0.25], ["F", "4e", 0, 0.8761, 0.25], ["F", "8f", 0.0095, 0.3124, 0.003], ["F", "8f", 0.2328, 0.4633, 0.5986]], "relaxed_in": "r²SCAN", "before_relaxation": {"source": "a calculated one, made by putting other elements into a structure from the Materials Project or the Crystallography Open Database and relaxing it with the learned potential PET-OMat", "space_group": "C2/c", "cell": {"a": 4.566, "b": 16.684, "c": 6.062, "beta": 92.67}, "sites": [["Ba", "4e", 0, 0.1743, 0.25], ["Bi", "4e", 0, 0.4249, 0.25], ["F", "4e", 0, 0.8785, 0.25], ["F", "8f", 0.0105, 0.3129, 0.0051], ["F", "8f", 0.2292, 0.4632, 0.5981]]}}, "values": {"formation_energy_eV_per_atom": -3.316, "energy_above_hull_meV_per_atom": 11, "cohesive_energy_eV_per_atom": 4.56, "band_gap_eV": 5.05, "gap_is_direct": true, "least_direct_gap_eV": 5.05, "density_g_per_cm3": 6.6, "volume_Å3_per_atom": 15.86, "magnetic_order": "none", "formation_energy_with_spin_orbit_eV_per_atom": -3.228, "band_gap_with_spin_orbit_eV": 4.2, "least_direct_gap_with_spin_orbit_eV": 4.2, "dimensions_of_bonding": 3, "is_polar": false, "nearest_neighbours_Å": {"Bi–F": 2.33, "Ba–F": 2.7}, "neighbours": {"Ba": "10 F (8 at 2.70 to 2.74 and 2 at 3.10 Å)", "Bi": "8 F at 2.33 to 2.39 Å [BiF₈ square antiprism]", "F1": "2 Bi at 2.39 Å (141° apart) and 2 Ba at 3.10 Å", "F2": "1 Bi at 2.37 Å and 3 Ba (1 at 2.70, 1 at 2.71 and 1 at 2.74 Å)", "F3": "2 Bi at 2.33 and 2.38 Å (111° apart) and 1 Ba at 2.71 Å"}, "shortest_distances_of_other_pairs_Å": {"Bi–Bi": 3.89}, "lowest_mixture_of_other_formulas": [{"formula": "Ba4Bi3F17", "space_group": "P1", "share_of_atoms": 0.857, "formation_energy_eV_per_atom": -3.446, "structure_is_from": "the Materials Project"}, {"formula": "BiF3", "space_group": "Pnma", "share_of_atoms": 0.143, "formation_energy_eV_per_atom": -2.612, "structure_is_from": "the Materials Project"}], "energy_above_that_mixture_meV_per_atom": 11}, "notes_on_the_results": {"notes": ["Another structure of this formula, one built by analogy with a form of BaSbF₅, in space group Pbcm, lies 38 meV per atom above the crystal.", "No moments survive from a start with parallel spins.", "The band gap is direct, at a point near k = (0.49, 0, −0.01). The valence bands are as high at the zone-boundary point k = (0.5, 0.5, 0), to within 0.01 eV. Here k is in the reciprocal axes of the conventional cell."]}, "run_times": {"relaxation_and_ground_state": ["The learned potential PET-MAD, first guess at the structure, which DFT may not use (14 atoms): 13 s on 4 vCPUs (Intel Xeon).", "r²SCAN single point, 2 runs (14 atoms): 8 s (36 k-points) and 11 s (40 k-points, spin-polarised) on 4 vCPUs (AMD EPYC).", "r²SCAN single point (14 atoms, 200 k-points): 8 s on 16 vCPUs (AMD EPYC).", "r²SCAN relaxation (14 atoms, 40 k-points, 6 steps): 16 s on 4 vCPUs (AMD EPYC).", "r²SCAN single point with band energies (14 atoms, 40 k-points, bands at 121 k-points): 13 s on 16 vCPUs (AMD EPYC).", "r²SCAN single point with band energies, 2 runs (14 atoms, 40 k-points): 10 s (bands at 15 k-points) and 15 s (bands at 22 k-points) on 4 vCPUs (AMD EPYC).", "r²SCAN+SOC single point with band energies, 2 runs (14 atoms, 36 k-points): 13 s (with a search for the band edges over many further k-points) and 17 s (bands at 13 k-points) on 16 vCPUs.", "Together these used 18 vCPU-minutes."]}}